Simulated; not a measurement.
{"formula": "SbO(SO4)", "space_group": "P-1", "property": "effective masses", "method": {"name": "r²SCAN without spin–orbit coupling or phonons, as the bare bands' conductivity masses, averaged over each edge's carriers at 300 K", "program": "The DFT code and BoltzTraP2 26.3.1", "known_error": "In our tests against HSE06 with spin–orbit coupling, r²SCAN's mean masses were 8% off for the electrons of 12 semiconductors and 13% off for the holes of nine, which were mostly too light."}, "notes": ["A carrier's mass is the harmonic mean over directions.", "The distance to the next band is the least at one k-point, among the states within 0.1 eV of the edge.", "Spin–orbit coupling on its heavy atoms can change the masses markedly.", "Coordinates of k are in the reciprocal axes of the conventional cell.", "The remaining notes are on the crystal's structure and ground state.", "The gap in r²SCAN is typically 20 to 30% too narrow, by our tests."], "values": {"electron_mass_mₑ": 0.55, "electron_masses_by_direction_mₑ": {"at 10° from c": 0.24, "at 22° from [11−1]": 0.93, "at 17° from [1−10]": 5.7}, "electron_density_of_states_mass_mₑ": 1.1, "effective_density_of_conduction_states_at_300_K_per_cm3": 2.8e+19, "conduction_bottom_at": "zone-boundary point k = (0, 0.5, 0.5)", "distance_to_the_next_conduction_band_eV": 1.58, "hole_mass_mₑ": 1.3, "hole_masses_by_direction_mₑ": {"at 11° from [110]": 0.73, "at 11° from the normal to the ab plane": 1.5, "at 15° from [1−10]": 5.2}, "hole_density_of_states_mass_mₑ": 2.7, "effective_density_of_valence_states_at_300_K_per_cm3": 1.1e+20, "valence_top_at": "near k = (0.04, 0.36, −0.29)", "distance_to_the_next_valence_band_eV": 1.15}, "structure": {"cell": {"a": 5.172, "b": 5.684, "c": 7.596, "alpha": 67.92, "beta": 70.12, "gamma": 87.89}, "sites": [["Sb", "1a", 0, 0, 0], ["Sb", "1b", 0, 0, 0.5], ["S", "2i", 0.4087, 0.6263, 0.2353], ["O", "2i", 0.0981, 0.9508, 0.758], ["O", "2i", 0.3073, 0.77, 0.0644], ["O", "2i", 0.2821, 0.3309, 0.8555], ["O", "2i", 0.3072, 0.7179, 0.4006], ["O", "2i", 0.3337, 0.3542, 0.3036]], "relaxed_in": "r²SCAN", "starting_structure": "a calculated one from the Alexandria database"}, "ground_state": {"method": "r²SCAN", "program": "dft", "energy_above_hull_meV_per_atom": 64, "magnetic_order": "none"}, "run_times": {"this_property": ["r²SCAN single point with band energies, 5 runs (14 atoms, 48 k-points): from 8 s (bands at 268 k-points) to 19 s (bands at 320 k-points) on 16 vCPUs (AMD EPYC), summing to 64 s.", "r²SCAN single point with band energies (14 atoms, 48 k-points, bands at 1 k-point): 8 s on 4 vCPUs (AMD EPYC).", "BoltzTraP2, band interpolation and Boltzmann transport (14 atoms, 2 bands, 678 irreducible k-points): 10 s on 4 vCPUs (Intel Xeon).", "Together these used 18 vCPU-minutes."]}}